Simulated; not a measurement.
{"formula": "GeAs4Se7", "space_group": "P-3m1", "property": "Seebeck coefficient against doping and temperature", "of": {"carriers": "electrons"}, "method": {"name": "Boltzmann equation at a constant relaxation time, on r²SCAN's bands with spin–orbit coupling and without rVV10", "program": "The DFT code and BoltzTraP2 26.3.1", "known_error": "In our tests on 18 doped crystals with gaps under 1 eV in r²SCAN, it missed 76 measured coefficients by 24 μV/K in the median, and nine in ten by under 100. Our checks add no k-points between the lines that a note describes, so a value can occasionally be off by several times what they show, above all where many bands cross near an edge, as in a supercell."}, "notes": ["The undoped values hang on the gap, and the coefficient above all on the assumption that electrons and holes have the same relaxation time. At 300 K they hold only for a perfect crystal, since a real one's defects can outnumber so few carriers.", "Each mass is that of one parabolic band with as many electrons and the same conductivity or Seebeck coefficient. Those are of the electrons alone, and count the undoped crystal's own among them.", "While one sign of carrier conducts, the coefficient depends on how the relaxation time changes with energy, and not on its length. The second set of values has scattering in proportion to the density of states, which in doped crystals missed measurements by more, nearly always falling short, and sometimes had the wrong sign.", "Doping only moves the Fermi level in the static crystal's bands, which is crude at 10²¹ per cm³. Phonon drag and polarons are left out, and whether the crystal can be so doped or so heated isn't calculated."], "caution": "Some of these results are doubtful; see the notes after them.", "values": {"net_doping_per_cm3": [1e+18, 1e+19, 1e+20, 1e+21], "seebeck_coefficient_microvolt_per_K": {"300 K": [-341, -155, -63, -62], "600 K": [-257, -261, -134, -102], "900 K": [-74, -203, -213, -128]}, "seebeck_coefficient_with_scattering_by_density_of_states_microvolt_per_K": {"300 K": [-293, -111, 6, -34], "600 K": [-336, -182, -25, -36], "900 K": [-233, -207, -74, -33]}, "seebeck_coefficient_by_axis_microvolt_per_K": {"a": {"300 K": [-342, -155, -61, -58], "600 K": [-298, -259, -131, -95], "900 K": [-122, -226, -207, -120]}, "c": {"300 K": [-287, -154, -94, null], "600 K": [342, -312, -214, -163], "900 K": [276, null, -320, null]}}, "conductivity_over_relaxation_time_1e18_per_ohm_m_s": {"300 K": [0.1, 0.94, 5.1, 38], "600 K": [0.12, 0.67, 4.6, 37], "900 K": [0.65, 0.84, 4.3, 35]}, "conductivity_over_relaxation_time_by_axis_1e18_per_ohm_m_s": {"a": {"300 K": [0.15, 1.4, 7.3, 52], "600 K": [0.17, 0.98, 6.6, 51], "900 K": [0.86, 1.2, 6.0, 47]}, "c": {"300 K": [0.0061, 0.037, 0.62, null], "600 K": [0.023, 0.05, 0.56, 11], "900 K": [0.24, 0.2, 0.72, null]}}, "undoped_seebeck_coefficient_microvolt_per_K": {"300 K": -188, "600 K": -73, "900 K": -53}, "undoped_seebeck_coefficient_with_scattering_by_density_of_states_microvolt_per_K": {"300 K": -768, "600 K": -367, "900 K": -235}, "undoped_seebeck_coefficient_by_axis_microvolt_per_K": {"a": {"300 K": -357, "600 K": -156, "900 K": -103}, "c": {"300 K": 911, "600 K": 519, "900 K": 292}}, "undoped_conductivity_over_relaxation_time_1e18_per_ohm_m_s": {"300 K": 0.0004, "600 K": 0.089, "900 K": 0.64}, "undoped_conductivity_over_relaxation_time_by_axis_1e18_per_ohm_m_s": {"a": {"300 K": 0.00052, "600 K": 0.12, "900 K": 0.84}, "c": {"300 K": 0.00016, "600 K": 0.033, "900 K": 0.24}}, "undoped_carriers_of_each_sign_per_cm3": {"300 K": 2500000000000000.0, "600 K": 8.3e+17, "900 K": 8e+18}, "fermi_level_above_the_conduction_band_bottom_eV": {"300 K": [-0.04, 0.03, 0.17, 0.43], "600 K": [-0.13, -0.02, 0.14, 0.41], "900 K": [-0.13, -0.08, 0.09, 0.39]}, "conductivity_mass_in_electron_masses": {"300 K": [0.27, 0.3, 0.55, 0.75], "600 K": [0.4, 0.42, 0.61, 0.75], "900 K": [0.55, 0.56, 0.66, 0.8]}, "seebeck_mass_in_electron_masses": {"300 K": [0.3, 0.3, 0.46, 2.1], "600 K": [0.37, 0.38, 0.56, 1.8], "900 K": [0.59, 0.6, 0.79, 1.6]}, "highest_power_factor_over_relaxation_time_1e10_W_per_m_K2_s": {"300 K": 14, "600 K": 39, "900 K": 58}, "doping_at_that_power_factor_per_cm3": {"300 K": 1e+21, "600 K": 1e+21, "900 K": 1e+21}, "seebeck_coefficient_at_that_power_factor_microvolt_per_K": {"300 K": -62, "600 K": -102, "900 K": -128}, "with_a_coefficient_of_at_least_100_microvolt_per_K": {"highest_power_factor_over_relaxation_time_1e10_W_per_m_K2_s": {"300 K": 2.3}, "doping_at_that_power_factor_per_cm3": {"300 K": 9e+18}, "seebeck_coefficient_at_that_power_factor_microvolt_per_K": {"300 K": -166}}, "gap_of_these_bands_eV": 0.47}, "structure": {"cell": {"a": 3.799, "c": 21.958}, "sites": [["Ge", "1a", 0, 0, 0], ["As", "2d", "1/3", "2/3", 0.1562], ["As", "2d", "1/3", "2/3", 0.4207], ["Se", "1b", 0, 0, 0.5], ["Se", "2c", 0, 0, 0.2211], ["Se", "2d", "1/3", "2/3", 0.6451], ["Se", "2d", "1/3", "2/3", 0.9245]], "relaxed_in": "r²SCAN+rVV10", "starting_structure": "a calculated one from the Alexandria database"}, "ground_state": {"method": "r²SCAN+rVV10", "program": "dft", "energy_above_hull_meV_per_atom": 59, "magnetic_order": "none"}, "notes_on_the_results": {"notes": ["The undoped crystal's own electrons and holes change the coefficient by 10 μV/K or more up to 10¹⁸ per cm³ at 600 K and up to 10¹⁹ at 900 K, and the second set's often at heavier doping and lower temperature too. Those values hang on the gap, and on giving electrons and holes the same relaxation time. r²SCAN usually makes a gap too narrow. HSE06 gives these bands a gap of 0.66 eV.", "The bands have a gap of 0.47 eV, against a gap of 0.54 eV without spin–orbit coupling.", "The sums count the calculated bands' states within 1.2 eV of the band edges, with BoltzTraP2's limit on the Fermi function's argument (fd._FD_XMAX) set to 60. For the second set, our script finds the mean squared velocity at each energy in bins of 0.005 meV, on up to eight randomly shifted k-meshes.", "BoltzTraP2 interpolated the bands from 753 k-points that symmetry leaves distinct, and misses further points near the edges by about 3 meV. The crystal's lattice planes lie up to 22.0 Å apart, so each k-point near a band edge was put on a line of 16 across the zone, at right angles to those planes. As a check, the sums were repeated with lines of half as many, and with a Fourier series that is smoother from one line to the next, each time with other random shifts. That changes the given tables of Seebeck coefficients and conductivities by 5% or less, with a coefficient's size taken as at least 86 μV/K and at most 500. Any that it changes by over 5%, or doesn't give, is null, as is an axis's coefficient wherever its conductivity is. So is any mass or power factor that rests on one, or itself changes by over 10%, or whose best doping isn't settled.", "The values without an axis are for grains of all orientations side by side. It can conduct under 5% as well along c as it does at best, so the coefficient there is of little use, and a few carriers of the other sign can set it.", "The highest power factor is sought among the dopings of 10¹⁷ to 10²¹ per cm³ that give the coefficient the carriers' own sign, and leave the Fermi level within 0.5 eV of the gap. At 300, 600 and 900 K it is still rising at one of those limits. At 300 K its coefficient is under 100 μV/K in size, so the carriers' own conduction of heat would leave a poor thermoelectric.", "The remaining notes are on the crystal's structure and ground state.", "At its size, the gap in r²SCAN+rVV10 is typically 20 to 40% too narrow, by our tests, and can be under half the real one."]}, "run_times": {"this_property": ["r²SCAN single point, 2 runs (12 atoms): 8 s (36 k-points) and 18 s (200 k-points) on 4 vCPUs (Intel Xeon).", "r²SCAN single point with band energies, 2 runs (12 atoms, 144 k-points): 16 s (bands at 60 k-points) and 30 s (bands at 15 k-points) on 4 vCPUs.", "r²SCAN+SOC single point with band energies, 5 runs (12 atoms, 144 k-points): from 34 s (bands at 114 k-points) to 4.7 min (bands at 187 k-points) on 16 vCPUs, summing to 13 min.", "r²SCAN+SOC single point with band energies (12 atoms, 144 k-points, bands at 88 k-points): 4 s on one H100 GPU.", "BoltzTraP2, band interpolation and Boltzmann transport, 3 runs (12 atoms, 13 bands): from 20 s (381 irreducible k-points) to 67 s (753 irreducible k-points) on 4 vCPUs (Intel Xeon), summing to 2.4 min.", "Together these used 3.6 vCPU-hours and 4 s of an H100."]}}